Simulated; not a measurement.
{"series": "F in place of the X (X is the site's own atom), at the dangling bond that H191 leaves in a stack of amorphous HfO₂ on monolayer MoS₂, and in stacks of the same bonding, by the sheet's metal", "what_changes": "the sheet's metal", "about": "These values are gathered from the members' own records, and the series may have further members that aren't given here. A pair of members is compared in the methods that have both. The methods disagree on it if two put it in opposite orders, each by more than any stated margin, and it's otherwise too close to tell if one is within that margin. Signs are counted likewise. A percentage is null where the mean size is within the margin. Agreement between methods doesn't show that they're right.", "quantities": [{"quantity": "the energy that passivation takes up, in eV, with atoms exchanged with their elements and the Fermi level at mid-gap in the material that each member names", "methods_and_checks": [{"for": ["Mo: a dangling bond on O, backed by three Hf, with monolayer MoS₂"], "about": "Plane-wave PAW DFT, with waves that fade out about a cutoff of 510 eV and end at 561, the one k-point (¼, ¼, ¼) and 0.01 eV of Gaussian smearing. The meta-GGA r²SCAN and the screened hybrid HSE06 each relaxed all the atoms, at a fixed lattice. In this stack r²SCAN has rVV10 and HSE06 has D3(BJ), and the others have no dispersion. In the model that corrects for periodic images, the sheet has its bulk crystal's permittivities over one layer's spacing, and a further 0.6 Å of vacuum, with smoothed edges, parts it from the insulator on each side. That width was fitted to the far atoms' potentials in 58 charged states of such stacks with glasses, and in five with h-BN. The learned potential PET-MAD proposed the forms. Each defect is in its lowest held charge, and a group such as OH is whole unless a note says otherwise. A layer's band edges are calculated apart, in the same functional on a k-mesh, and lined up by the potential at its inner atoms. They are the bulk material's, and lack a thin layer's confinement, though a monolayer's are those of the lone sheet. A crystal's have r²SCAN's shift from spin–orbit coupling, which nothing else has, and a glass's lie in the tails of its bands. Against 10 measured activation energies of H₂'s reaction with dangling bonds and of the H's loss, with zero-point terms, HSE06 was 0.35 eV off on average (16% of their size). That missed our marks, but beat predicting no change between like cases. The others' mean misses were: HISS 0.36 eV (17%), r²SCAN 0.39 eV (18%). At the Si and Ge of a channel, its barriers counted from H₂ in the gas were on average 0.33 eV too low (21%), and its energies to free an H atom 0.48 eV too high (18%). Some of the measured barriers count from H₂ dissolved in the oxide, which could move that first error by 0.1 eV (6%) either way. Those are all in Si, SiGe, SiC or SiO₂, and no other material's, passivant's or step's energy was checked. r²SCAN's anharmonic X–H stretches were on average 2.6% from 12 measured ones, some of them on free surfaces. That failed our check, as it did no better between like cases than predicting no change. Against 10 measured levels of dangling bonds at Si and SiC under SiO₂, HSE06 was 0.58 eV off on average (28% of the gap). That failed our check, as it did no better between like cases than predicting no change. On Si its +1/0 levels were on average 0.31 eV too low (28%), and its 0/−1 levels 0.13 eV too high (12%). On SiC those of a C adatom over a second-layer C, which may not be the measured centre, were 2.01 eV too high (62%). Against 46 measured levels of main-group defects in bulk crystals, placed in the middle of such stacks' channels, HSE06 gave a value for 43, and was 0.13 eV off on average (7% of the gap). That missed our marks, but beat predicting no change between like cases. Against 24 measured levels of transition metals placed likewise, HSE06 was 0.18 eV off on average (13% of the gap). That passed our check. Against 9 measured levels in insulators, which are less surely assigned, HSE06 gave a value for 7, and was 0.54 eV off on average (8% of the insulator's calculated gap), mostly too low. That missed our marks, but beat predicting no change between like cases. Against 36 measured valence offsets at insulators, HSE06 was 0.73 eV off on average (36% of their size), mostly too low. That missed our marks, but beat predicting no change between like cases. HSE06's isotropic hyperfine couplings were a median of 22% from 9 measured ones. That missed our marks, but beat predicting no change between like cases."}, {"for": ["W: a dangling bond on O, backed by three Hf, with monolayer WS₂"], "about": "Plane-wave PAW DFT, with waves that fade out about a cutoff of 510 eV and end at 561, the one k-point (¼, ¼, ¼) and 0.01 eV of Gaussian smearing. The meta-GGA r²SCAN and the screened hybrid HSE06 each relaxed all the atoms, at a fixed lattice. In this stack r²SCAN has rVV10 and HSE06 has D3(BJ), and the others have no dispersion. In the model that corrects for periodic images, the sheet has its bulk crystal's permittivities over one layer's spacing, and a further 0.6 Å of vacuum, with smoothed edges, parts it from the insulator on each side. That width was fitted to the far atoms' potentials in 58 charged states of such stacks with glasses, and in five with h-BN. The learned potential PET-MAD proposed the forms. Each defect is in its lowest held charge, and a group such as OH is whole unless a note says otherwise. A layer's band edges are calculated apart, in the same functional on a k-mesh, and lined up by the potential at its inner atoms. They are the bulk material's, and lack a thin layer's confinement, though a monolayer's are those of the lone sheet. A crystal's have r²SCAN's shift from spin–orbit coupling, which nothing else has, and a glass's lie in the tails of its bands. Against 10 measured activation energies of H₂'s reaction with dangling bonds and of the H's loss, with zero-point terms, HSE06 was 0.35 eV off on average (16% of their size). That missed our marks, but beat predicting no change between like cases. The others' mean misses were: HISS 0.36 eV (17%), r²SCAN 0.39 eV (18%). At the Si and Ge of a channel, its barriers counted from H₂ in the gas were on average 0.33 eV too low (21%), and its energies to free an H atom 0.48 eV too high (18%). Some of the measured barriers count from H₂ dissolved in the oxide, which could move that first error by 0.1 eV (6%) either way. Those are all in Si, SiGe, SiC or SiO₂, and no other material's, passivant's or step's energy was checked. r²SCAN's anharmonic X–H stretches were on average 2.6% from 12 measured ones, some of them on free surfaces. That failed our check, as it did no better between like cases than predicting no change. Against 10 measured levels of dangling bonds at Si and SiC under SiO₂, HSE06 was 0.58 eV off on average (28% of the gap). That failed our check, as it did no better between like cases than predicting no change. On Si its +1/0 levels were on average 0.31 eV too low (28%), and its 0/−1 levels 0.13 eV too high (12%). On SiC those of a C adatom over a second-layer C, which may not be the measured centre, were 2.01 eV too high (62%). Against 46 measured levels of main-group defects in bulk crystals, placed in the middle of such stacks' channels, HSE06 gave a value for 43, and was 0.13 eV off on average (7% of the gap). That missed our marks, but beat predicting no change between like cases. Against 24 measured levels of transition metals placed likewise, HSE06 was 0.18 eV off on average (13% of the gap). That passed our check. Against 9 measured levels in insulators, which are less surely assigned, HSE06 gave a value for 7, and was 0.54 eV off on average (8% of the insulator's calculated gap), mostly too low. That missed our marks, but beat predicting no change between like cases. Against 36 measured valence offsets at insulators, HSE06 was 0.73 eV off on average (36% of their size), mostly too low. That missed our marks, but beat predicting no change between like cases. HSE06's isotropic hyperfine couplings were a median of 22% from 9 measured ones. That missed our marks, but beat predicting no change between like cases."}], "members": [{"member": "Mo: a dangling bond on O, backed by three Hf, with monolayer MoS₂", "note": "At mid-gap HSE06 has the charge −1 when bare, and 0 with the passivant. ", "HSE06": -2.26, "HISS": -2.5, "r²SCAN": -2.02}, {"member": "W: a dangling bond on O, backed by three Hf, with monolayer WS₂", "note": "At mid-gap HSE06 has the charge −1 when bare, and 0 with the passivant.", "HSE06": -1.84, "HISS": -2.03, "r²SCAN": -1.66}], "agreement": {"margin": 0.05, "all methods": {"on_each_member's_sign": {"agree": 2, "disagree": 0}, "on_each_pair's_order": {"agree": 1, "disagree": 0}}, "HISS against HSE06": {"on_each_member's_sign": {"agree": 2, "disagree": 0}, "on_each_pair's_order": {"agree": 1, "disagree": 0}, "mean_difference": -0.215, "mean_absolute_difference_as_percent_of_the_mean_size": 10.5, "mean_absolute_difference_in_changes_between_members_as_percent_of_their_mean_size": 11.9}, "r²SCAN against HSE06": {"on_each_member's_sign": {"agree": 2, "disagree": 0}, "on_each_pair's_order": {"agree": 1, "disagree": 0}, "mean_difference": 0.21, "mean_absolute_difference_as_percent_of_the_mean_size": 10.2, "mean_absolute_difference_in_changes_between_members_as_percent_of_their_mean_size": 14.3}}}]}